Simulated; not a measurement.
{"formula": "BaCuO2", "space_group": "P6_3/mmc", "property": "orbital make-up of the electronic states", "method": {"name": "r²SCAN+U (U = 3 eV on Cu), with Löwdin's projections of the states", "program": "our DFT code", "known_error": "In our tests on eleven compounds of Cr to Ni, VASP's U, which acts on other orbitals than our DFT code's, gave the d states 1 to 9 points more of the valence edge, in one made the lowest empty state another band's, and moved the d states' centre up by up to 0.4 eV and the anion's p down by up to 0.6 in the five where those were compared, while another choice of orbitals often changes a share by 10 to 60% of itself."}, "notes": ["Our DFT code projects the states on free atoms' orbitals, made orthogonal by Löwdin's method, and our own script averages over energy, so counts and shares are approximate.", "A shell's centre is the mean energy of the middle 80% of its filled states, over all its element's atoms, and its marks are the means around their 10% and 90% points. Its count includes its share of the bonds, so a formally empty shell has one too.", "What a shell has below the lowest energy that is counted, as in the 2s bands of N, O and F, is left out, so its count can be short.", "Energies are from the valence-band top, and states are counted down to −12 eV, or −17 for Ba 5p. A shell may have gaps between its marks, so its centre is a mean and needn't be a level. Weight in a distant band can pull a mark far out, and the centre too.", "The U lowers the filled states of the shell that it acts on and raises the empty ones, so these figures depend on its size.", "The shares of the highest filled and the lowest empty state are means over any states that are degenerate with them. Those within 0.3 eV can differ, since a flatter band nearby can outweigh that state.", "The rest of the states lies in shells that aren't named, such as most elements' outer s, or in no orbital, as between the atoms. Most metals' empty p shells aren't projected on, so their neighbours' counts and shares take in part of that weight.", "The empty d shell of Ba is projected on for the shares, and not for the counts.", "The d shell of Ba is wide enough to take in part of the neighbours' states, so its weight in the filled states can be too high.", "These states are calculated without spin–orbit coupling, which would split Ba 5p.", "The remaining notes are on the crystal's structure and ground state.", "In our tests on ten oxides and oxychlorides of divalent Cu, the gap in r²SCAN with a U missed measured ones by 0.4 eV on average, and was from 1.0 too narrow to 0.4 too wide.", "r²SCAN+U can choose the wrong magnetic order, or give one to a crystal that really has none."], "caution": "The crystal's structure or ground state is in some doubt; see the notes after the results.", "values": {"filled_shells": {"Ba 5p": {"electrons_per_atom": 5.9, "centre_eV": -10.69, "lower_mark_eV": -10.9, "upper_mark_eV": -9.8}, "Cu 3d": {"electrons_per_atom": 9.3, "centre_eV": -3.45, "lower_mark_eV": -5.0, "upper_mark_eV": -1.4}, "O 2p": {"electrons_per_atom": 5.2, "centre_eV": -2.05, "lower_mark_eV": -4.7, "upper_mark_eV": -0.5}}, "shares_within_0.3_eV_of_the_valence_band_top_percent": {"O 2p": 66, "Cu 3d": 25, "Ba 5d": 5, "the rest": 4}, "shares_within_0.3_eV_of_the_conduction_band_bottom_percent": {"O 2p": 53, "Cu 3d": 40, "Ba 5d": 4, "the rest": 3}, "shares_of_the_highest_filled_state_percent": {"O 2p": 68, "Cu 3d": 24, "Ba 5d": 5, "the rest": 4}, "shares_of_the_lowest_empty_state_percent": {"O 2p": 48, "Cu 3d": 44, "Ba 5d": 5, "the rest": 3}}, "structure": {"cell": {"a": 4.158, "c": 11.748}, "sites": [["Ba", "2a", 0, 0, 0], ["Cu", "2c", "1/3", "2/3", 0.25], ["O", "4f", "1/3", "2/3", 0.1027]], "relaxed_in": "r²SCAN+U (U = 3 eV on Cu)", "starting_structure": "a calculated one from the Alexandria database"}, "ground_state": {"method": "r²SCAN+U", "program": "our DFT code", "energy_above_hull_meV_per_atom": 213, "magnetic_order": "antiferromagnetic", "kind_of_order_is_decided_in_this_method": false}, "notes_on_the_results": {"notes": ["The highest energy at which Ba 5p holds most of the states is −10.46 eV, and the next band begins 5.20 eV above that.", "The remaining notes are on the crystal's structure and ground state.", "The crystal lies 213 meV per atom above another structure of this formula, one from the Materials Project in space group Cmcm.", "The magnetic order is undecided, since the lowest states are too close to rank with confidence.", "The gap depends on the order: in r²SCAN+U and on the same k-points, another state, with a net moment of 1.0 μB per formula unit, has a gap that is 0.07 eV narrower.", "The electrons with a U may settle in several states, and this is the lowest that a search found in this cell."]}, "run_times": {"this_property": ["Our DFT code, r²SCAN+U single point with density of states, 2 runs (16 atoms, 84 k-points, 520-point k-mesh for the density of states, spin-polarised): 81 to 96 s each on 16 vCPUs (AMD EPYC).", "Of these, the runs added for the analysis of the shells (methods run: r²SCAN+U) used 26 vCPU-minutes.", "Of these, the runs added for the analysis of the band edges (methods run: r²SCAN+U) used 22 vCPU-minutes.", "A calculation may also rest on runs that weren't added for it."]}}